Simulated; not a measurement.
{"formula": "Sr2Zn2Si3", "space_group": "Cmcm", "property": "plasma frequency and Fermi velocity", "method": {"name": "r²SCAN", "program": "The DFT code and BoltzTraP2 26.3.1", "known_error": "In our tests on 28 metals, its plasma frequencies missed the measured ones by 13% in the median and were mostly too high, most of all in the magnets Fe and FeSn, at 1.7 and 2.6 times the measured."}, "notes": ["BoltzTraP2 interpolated the bands from 16072 irreducible k-points. The sums over the Fermi surface are at 300 K, without spin–orbit coupling. The plasma frequency is Drude's, unscreened. All electrons are taken to have one mean free path λ, which isn't calculated. Correlations that make electrons heavier are left out."], "values": {"plasma_frequency_eV": 2.35, "rms_fermi_velocity_1e5_m_per_s": 4.48, "resistivity_times_mean_free_path_1e-16_ohm_m2": 46.3, "lowest_plasma_frequency_eV": 1.35, "highest_plasma_frequency_eV": 3.36, "resistivity_times_mean_free_path_along_best_axis_1e-16_ohm_m2": 25.9, "resistivity_times_mean_free_path_along_worst_axis_1e-16_ohm_m2": 101}, "structure": {"cell": {"a": 4.737, "b": 18.453, "c": 6.77}, "sites": [["Sr", "4c", 0, 0.0507, 0.25], ["Sr", "4c", 0, 0.8419, 0.25], ["Zn", "8f", 0, 0.3156, 0.5601], ["Si", "4c", 0, 0.224, 0.25], ["Si", "8f", 0, 0.4422, 0.0756]], "relaxed_in": "r²SCAN", "starting_structure": "a calculated one from the Alexandria database"}, "ground_state": {"method": "r²SCAN", "program": "dft", "energy_above_hull_meV_per_atom": 98, "magnetic_order": "none"}, "notes_on_the_results": {"notes": ["The plasma frequency is 3.36 eV along a, 1.84 along c and 1.35 along b, with a root mean square of 2.35. On their own k-mesh, these sums have 0.22 states per eV and atom at the Fermi level.", "The resistivity times λ is 25.9 × 10⁻¹⁶ Ω m² along a, 61.4 along c and 101 along b, with a harmonic mean of 46.3."]}, "run_times": {"this_property": ["r²SCAN single point with band energies, 23 runs (14 atoms, 162 k-points): from 10 s (bands at 144 k-points) to 73 s (bands at 1,933 k-points) on 16 vCPUs (AMD EPYC), summing to 14 min.", "BoltzTraP2, band interpolation and Boltzmann transport, 5 runs (14 atoms): from 3 s (7 bands, 62 irreducible k-points) to 32 s (7 bands, 2,189 irreducible k-points) on 4 vCPUs (AMD EPYC), summing to 49 s.", "BoltzTraP2, band interpolation and Boltzmann transport, 2 runs (14 atoms, 7 bands): 4.2 min (5,800 irreducible k-points) and 18 min (16,072 irreducible k-points) on 32 vCPUs (AMD EPYC).", "Together these used 15 vCPU-hours."]}}